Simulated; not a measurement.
{"formula": "Sr2RhPd3Bi4", "space_group": "P-4m2", "property": "orbital make-up of the electronic states", "method": {"name": "r²SCAN+rVV10, with Löwdin's projections of the states", "program": "our DFT code", "known_error": "In our tests on 61 crystals, our DFT code and VASP agreed within 0.05 eV on a centre and 1 point on a share nine times in ten, but another choice of orbitals often changes a share by 10 to 60% of itself, and typically moves a centre by 0.1 eV, or by 0.3 for an early metal's d and 0.7 for a metal's p."}, "notes": ["Our DFT code projects the states on free atoms' orbitals, made orthogonal by Löwdin's method, and our own script averages over energy, so counts and shares are approximate.", "A shell's centre is the mean energy of the middle 80% of its filled states, over all its element's atoms, and its marks are the means around their 10% and 90% points. Its count includes its share of the bonds, so a formally empty shell has one too.", "Energies are from the Fermi level, and states are counted down to −12 eV, or −17 for Bi 6s and Bi 6p. A shell may have gaps between its marks, so its centre is a mean and needn't be a level. Weight in a distant band can pull a mark far out, and the centre too.", "Densities of states are of both spins, and are converged to about 5%, except beside narrow peaks and in dips. Those at the Fermi level are averaged over about 0.1 eV, so beside a steep edge they take in its tail.", "The rest of the states lies in shells that aren't named, such as most elements' outer s, or in no orbital, as between the atoms. Most metals' empty p shells aren't projected on, so their neighbours' counts and shares take in part of that weight.", "The empty d shell of Sr is projected on for the shares, and not for the counts.", "The d shell of Sr is wide enough to take in part of the neighbours' states, so its weight at the Fermi level can be too high.", "These states are calculated without spin–orbit coupling, which would split Bi 6p."], "structure": {"cell": {"a": 4.782, "c": 10.872}, "sites": [["Sr", "2g", 0, 0.5, 0.2387], ["Rh", "1a", 0, 0, 0], ["Pd", "1b", 0.5, 0.5, 0], ["Pd", "2g", 0, 0.5, 0.6328], ["Bi", "1c", 0.5, 0.5, 0.5], ["Bi", "1d", 0, 0, 0.5], ["Bi", "2g", 0, 0.5, 0.8795]], "relaxed_in": "r²SCAN+rVV10", "starting_structure": "a calculated one from the Alexandria database"}, "values": {"filled_shells": {"Rh 4d": {"electrons_per_atom": 8.6, "centre_eV": -2.01, "lower_mark_eV": -3.7, "upper_mark_eV": -0.6}, "Pd 4d": {"electrons_per_atom": 9.4, "centre_eV": -3.15, "lower_mark_eV": -4.4, "upper_mark_eV": -1.7}, "Bi 6s": {"electrons_per_atom": 1.8, "centre_eV": -11.34, "lower_mark_eV": -12.3, "upper_mark_eV": -5.9}, "Bi 6p": {"electrons_per_atom": 3.6, "centre_eV": -3.21, "lower_mark_eV": -5.1, "upper_mark_eV": -0.6}}, "states_at_the_fermi_level_per_eV_per_atom": 0.57, "mean_states_per_eV_per_atom_in_ranges_from_the_fermi_level": {"−1.5 to 0 eV": 0.6, "−0.3 to 0 eV": 0.53, "0 to 0.3 eV": 0.49, "0 to 1.5 eV": 0.39}, "shares_at_the_fermi_level_percent": {"Bi 6p": 39, "Rh 4d": 19, "Sr 4d": 16, "Pd 4d": 16, "Bi 6s": 3, "the rest": 8}, "states_at_the_fermi_level_per_eV_per_atom_of_its_element": {"Sr 4d": 0.45, "Rh 4d": 1.08, "Pd 4d": 0.29, "Bi 6s": 0.049, "Bi 6p": 0.55}}, "ground_state": {"method": "r²SCAN+rVV10", "program": "our DFT code", "energy_above_hull_meV_per_atom": 28, "magnetic_order": "none"}, "notes_on_the_results": {"notes": ["Within 1.5 eV of the Fermi level the density of states, per eV and atom and averaged over about 0.1 eV, is highest (0.81) at the lower end of that range. Within 1.5 eV of the Fermi level it is lowest (0.26) at the upper end of that range."]}, "run_times": {"this_property": ["Our DFT code, r²SCAN+rVV10 single point with density of states, 2 runs (10 atoms, 256 k-points, 1,176-point k-mesh for the density of states): 50 to 51 s each on 16 vCPUs (AMD EPYC).", "Of these, the runs added for the analysis of the shells (methods run: r²SCAN+rVV10) used 13 vCPU-minutes.", "Of these, the runs added for the analysis of the Fermi level (methods run: r²SCAN+rVV10) used 14 vCPU-minutes.", "A calculation may also rest on runs that weren't added for it."]}}